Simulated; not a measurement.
{"formula": "C16H12FeN8", "space_group": "C2/c", "property": "band gap under pressure", "method": {"name": "r²SCAN+rVV10, from cells of slightly less and more volume with the shape and atoms relaxed, at 0 K", "program": "dft", "known_error": "In our tests of r²SCAN on nine mostly stiff crystals without moments, the gap's dE/d ln V was on average 1.0 eV from the measured one and its dE/dP 7 meV per GPa, though a soft crystal's error per GPa can be many times that."}, "notes": ["Its molecules, chains or layers are only weakly bound to one another, so the modulus, and any slope per GPa, is rough.", "The remaining notes are on the crystal's structure and ground state.", "The gap in r²SCAN+rVV10 is typically 20 to 30% too narrow, by our tests."], "caution": "Some of these results are doubtful; see the notes after them.", "structure": {"cell": {"a": 15.967, "b": 9.352, "c": 12.361, "beta": 123.12}, "sites": [["Fe", "4c", 0.25, 0.25, 0], ["C", "8f", 0.0442, 0.172, 0.9427], ["C", "8f", 0.0549, 0.1531, 0.2697], ["C", "8f", 0.1101, 0.2885, 0.3345], ["C", "8f", 0.1062, 0.3516, 0.4338], ["C", "8f", 0.1166, 0.1682, 0.7169], ["C", "8f", 0.1523, 0.4817, 0.4841], ["C", "8f", 0.1657, 0.3597, 0.2952], ["C", "8f", 0.2098, 0.4899, 0.3497], ["N", "8f", 0.047, 0.135, 0.5991], ["N", "8f", 0.1274, 0.2044, 0.9871], ["N", "8f", 0.1829, 0.1928, 0.8221], ["N", "8f", 0.2017, 0.4468, 0.9412], ["H", "8f", 0.0584, 0.1345, 0.1849], ["H", "8f", 0.0667, 0.3005, 0.4719], ["H", "8f", 0.0929, 0.0623, 0.3346], ["H", "8f", 0.1486, 0.4662, 0.0595], ["H", "8f", 0.1738, 0.3147, 0.2205], ["H", "8f", 0.2517, 0.4516, 0.8188]], "relaxed_in": "r²SCAN+rVV10", "starting_structure": "a measured one from the Crystallography Open Database"}, "values": {"gap_slope_with_pressure_meV_per_GPa": -26.4, "gap_slope_with_log_volume_eV": 0.41, "least_direct_gap_slope_with_log_volume_eV": 0.38, "hydrostatic_bulk_modulus_GPa": 15.7}, "ground_state": {"method": "r²SCAN+rVV10", "program": "dft", "energy_above_hull_meV_per_atom": 237, "band_gap_eV": 2.09, "magnetic_order": "none"}, "notes_on_the_results": {"notes": ["With 2% less and more volume (steps of 0.02 in ln V), and the shape and atoms relaxed, the pressure changes by +0.34 and −0.29 GPa, which is a bulk modulus of 15.7 GPa. Each 1% of volume changes a by 0.60%, b by −0.02% and c by 0.84%, and the angles too.", "The r²SCAN+rVV10 gap changes by −11 meV when squeezed and by +6 meV when stretched, so dE/d ln V is 0.41 eV and dE/dP is −26.4 meV per GPa. The two sides differ, so that slope is rough.", "The least direct gap changes by −10 meV when squeezed and by +6 meV when stretched, so its dE/d ln V is 0.38 eV and its dE/dP is −24.5 meV per GPa.", "A slope of under 1 eV in the volume is within the method's error, so even its sign is unsure.", "The remaining notes are on the crystal's structure and ground state.", "Its volume ends 11% smaller than in the measured structure from which it began. The calculation leaves out thermal and zero-point expansion.", "An atom of Fe has a shortest bond of 1.92 Å, against 2.15 in the starting structure. So it may have ended in a lower spin state than the real crystal's, and then the structure, moments and gap aren't the real one's."]}, "run_times": {"this_property": ["r²SCAN+rVV10 relaxation in a fixed cell, 9 runs (74 atoms, 48 k-points): from 25 s (1 step) to 87 s (9 steps) on 16 vCPUs (AMD EPYC), summing to 8.3 min.", "r²SCAN+rVV10 single point with band energies, 3 runs (74 atoms, 16 k-points): from 24 s to 29 s (both of those: bands at 31 k-points) on 16 vCPUs (AMD EPYC), summing to 80 s.", "Together these used 2.6 vCPU-hours."]}}